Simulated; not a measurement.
{"material": "amorphous SiO₂/largely crystalline HfO₂ with an oxide layer of 50% In and 50% Li", "family": "dipole layers between amorphous silica and largely crystalline hafnia", "design": {"dopant": "Li", "codopant": "In", "share": 50}, "added_cations_1e14_per_cm2": {"In": 3.63, "Li": 3.63}, "method": "Learned potentials made this structure. NEP89 quenched the two films, and PET-MAD relaxed them, and then, with every mass set to 25 u, melted the middle of the stack at 5000 K, held it at 3200 K for 4.5 ps, cooled it to 1400 K in 9 ps and then to 100 K, and relaxed it. r²SCAN at 500 eV (PAW, Γ point, dipole correction) then relaxed it for up to 12 steps, towards 0.12 eV/Å. Atoms tagged 0 stayed where the potentials put them, and those tagged 2 moved as one body. The undoped stacks' and crystalline oxides' values were calculated beforehand in the DFT code, with the same PAW files. A threshold shift is the vacuum step of a blank, which is the same stack with a layer of HfO₂, less this stack's.", "check_against_measurements": "This method missed its check: for six elements, differences between mean shifts were 0.32 V off, where 0.25 was allowed and predicting no change gives 0.44. That supports a large change's direction, and not its size. The other quantities are unchecked. No measured shift was compared for In. No measured shift was compared for Li.", "limits": "There is no silicon channel, gate metal or fixed charge, and the layer was put at the interface by hand. The potentials have no explicit long-range electrostatics. PET-MAD's energies favour large dipoles more than r²SCAN's do, so it probably exaggerates differences between layers. The slab's free faces can set its gap. The melt's height is fixed by an assumed volume for each oxide, which the added thickness mostly repeats.", "note": "This is one small glass. Its step scatters from glass to glass by 0.6 to 1.2 V, depending on the layer, so only the mean of many is a prediction. A state's shares are as the DFT code divides it among the atoms, and another division would give other shares.", "zero_of_the_shifts": "The blank only adds HfO₂ to HfO₂, which should shift nothing, yet its vacuum step lies 0.26 ± 0.05 V from that of the stack with no layer, for an unknown cause. So the zero of these shifts is unsure by about that much, and those from the blank were mostly more negative than the measured ones.", "threshold_shift_of_all_cells_V": {"mean": -0.662, "standard_error": 0.074, "cells": 127, "mean_from_the_stack_with_no_layer": -0.394}, "r2SCAN": {"vacuum_step_hafnia_less_silica_eV": -0.631, "slab_gap_eV": 3.011, "highest_filled_state_shares": {"O": 0.95, "Si": 0.0, "Hf": 0.03, "Li": 0.01, "In": 0.0}, "lowest_empty_state_shares": {"O": 0.5, "Si": 0.08, "Hf": 0.0, "Li": 0.02, "In": 0.4}, "threshold_shift_V": -1.145, "largest_force_left_eV_per_angstrom": 0.091, "dopants": {"In": {"effective_coordination_number": 4.61, "oxygen_bond_angstrom": 2.118, "share_of_its_oxygens_on_Si": 0.65, "share_of_its_oxygens_on_Hf": 0.7}, "Li": {"effective_coordination_number": 2.71, "oxygen_bond_angstrom": 1.996, "share_of_its_oxygens_on_Si": 0.75, "share_of_its_oxygens_on_Hf": 0.58}}, "Si_O_Si_bridges": 38, "oxygens_on_one_Si": 20, "O_O_bonds": 0}, "structure_from_the_learned_potentials": {"cell_angstrom": [10.5, 10.5, 29.0], "elements": "O O Si O Si Si Si O O O O Si O O O O O O O Si O Si O Si O Si Si O O Si O Si O O O O O Si O O Si O Si Si O O Si O O O O Si Si O O O Si O Si O O O O O O O O Si O Si Si O O O O O Hf O O Hf Hf Hf O O Hf O O O O O Hf O O Hf Hf Hf Hf O O O O O Hf O Hf O O O Hf O O O O O O O Hf Hf Hf Hf Hf O Hf Hf O O O O O O Hf O O Hf O O O Hf O O Hf O O O O O Li In In Li Li O O O In O O Li In O", "tags": "1010111001001001011010101001001001000011101110100000010011100111011000101121211111112112222112121211112112212112222211111121211111112111122111111111111111111111", "positions_angstrom": [[3.795, 1.199, 10.137], [4.858, 1.587, 7.839], [3.534, 7.451, 10.246], [4.294, 5.002, 6.917], [2.555, 8.076, 16.518], [4.633, 4.198, 15.131], [0.85, 7.501, 13.893], [9.667, 4.363, 6.322], [8.791, 8.791, 8.465], [1.761, 9.314, 17.253], [9.619, 6.216, 7.985], [8.195, 3.984, 6.942], [0.337, 4.733, 11.248], [8.882, 0.385, 5.37], [7.023, 5.058, 6.586], [1.862, 7.751, 15.108], [2.601, 3.229, 6.106], [7.306, 1.163, 13.953], [5.342, 4.446, 10.931], [2.325, 1.642, 6.206], [1.497, 6.425, 12.883], [7.65, 1.052, 6.216], [2.477, 0.469, 12.262], [9.894, 7.629, 8.721], [4.967, 7.021, 10.951], [5.708, 5.776, 7.174], [1.197, 8.036, 6.445], [5.102, 4.489, 13.591], [0.794, 8.129, 8.043], [0.125, 5.529, 6.891], [2.41, 6.284, 10.405], [8.999, 10.402, 8.471], [2.305, 1.253, 7.809], [4.458, 2.362, 12.314], [0.942, 1.291, 5.464], [7.701, 0.554, 7.768], [5.988, 5.991, 8.762], [3.509, 1.893, 8.716], [7.526, 0.592, 11.417], [8.754, 4.225, 14.247], [1.732, 5.447, 11.614], [0.524, 9.231, 5.593], [6.789, 0.11, 12.796], [3.933, 0.928, 11.778], [0.842, 4.738, 15.549], [8.339, 3.732, 8.539], [1.575, 3.31, 15.336], [3.242, 3.494, 8.726], [4.696, 9.592, 7.282], [5.389, 7.23, 6.512], [7.774, 2.646, 6.163], [4.857, 0.524, 6.581], [4.173, 8.086, 7.19], [7.535, 5.945, 10.901], [3.883, 7.493, 8.684], [3.593, 0.827, 5.597], [5.989, 5.864, 10.391], [5.183, 10.48, 12.389], [4.426, 3.96, 12.205], [1.544, 5.079, 7.551], [6.196, 0.616, 5.683], [8.968, 2.783, 11.464], [3.16, 3.53, 15.057], [10.203, 7.767, 10.316], [0.556, 6.672, 5.825], [9.313, 0.768, 9.747], [0.806, 8.926, 13.142], [10.387, 0.167, 5.95], [2.803, 8.039, 6.329], [2.924, 4.26, 7.321], [9.047, 1.195, 11.295], [10.269, 0.291, 7.56], [4.939, 2.681, 20.242], [8.417, 0.973, 20.808], [6.016, 4.493, 21.806], [10.056, 2.444, 18.775], [1.742, 6.239, 22.783], [4.926, 6.247, 20.366], [4.689, 5.555, 15.965], [1.596, 6.326, 19.105], [9.555, 5.45, 15.636], [5.907, 9.323, 17.395], [1.353, 2.461, 16.712], [8.398, 8.147, 20.815], [9.427, 0.99, 22.561], [7.295, 2.587, 19.109], [9.542, 6.343, 17.507], [6.015, 0.992, 21.813], [8.213, 2.74, 22.907], [3.071, 7.991, 22.744], [6.904, 6.245, 21.188], [7.273, 9.784, 19.1], [3.058, 4.783, 19.041], [1.742, 9.736, 22.786], [4.025, 8.008, 20.962], [6.905, 2.742, 21.188], [1.662, 2.958, 18.745], [8.211, 6.235, 22.903], [7.866, 6.205, 19.378], [2.445, 6.618, 17.283], [4.955, 0.567, 17.881], [0.232, 7.75, 19.43], [9.429, 4.491, 22.548], [2.896, 8.038, 19.278], [5.519, 2.644, 17.928], [3.067, 0.988, 22.734], [10.49, 2.733, 21.845], [10.004, 0.031, 14.994], [6.905, 9.742, 21.191], [8.438, 4.282, 20.803], [2.481, 6.212, 20.976], [8.21, 9.736, 22.914], [10.489, 6.238, 21.847], [10.489, 9.736, 21.856], [6.014, 7.992, 21.815], [0.702, 4.486, 23.621], [3.998, 4.474, 20.904], [3.963, 0.973, 20.92], [1.091, 0.474, 13.914], [8.94, 4.519, 18.736], [4.572, 6.056, 17.875], [0.905, 2.516, 14.08], [9.427, 7.991, 22.557], [8.771, 7.99, 18.675], [3.069, 4.492, 22.733], [5.697, 4.556, 18.356], [8.477, 4.079, 16.845], [2.461, 9.819, 20.964], [5.788, 7.526, 18.217], [2.873, 4.381, 12.061], [8.103, 10.019, 15.294], [2.127, 0.922, 19.011], [0.702, 0.991, 23.63], [8.68, 1.029, 18.661], [4.083, 8.536, 16.448], [2.727, 0.288, 15.032], [0.45, 4.677, 19.111], [1.741, 2.738, 22.781], [0.7, 7.985, 23.628], [7.934, 1.145, 16.718], [1.326, 9.519, 19.214], [3.555, 2.713, 17.805], [4.902, 9.761, 20.421], [2.486, 2.796, 20.844], [6.071, 9.872, 15.524], [10.289, 0.476, 12.03], [4.365, 9.672, 14.771], [1.011, 9.302, 11.14], [2.985, 0.794, 16.972], [10.077, 3.506, 12.981], [7.192, 2.108, 9.016], [5.676, 3.1, 15.853], [2.937, 8.846, 10.724], [8.019, 8.717, 16.865], [8.986, 4.567, 10.384], [9.909, 9.946, 18.696], [7.537, 9.255, 13.339], [8.378, 7.644, 12.816], [7.719, 2.774, 15.268], [9.837, 7.042, 14.321]]}, "structure_after_r2SCAN": {"cell_angstrom": [10.5, 10.5, 29.0], "elements": "O O Si O Si Si Si O O O O Si O O O O O O O Si O Si O Si O Si Si O O Si O Si O O O O O Si O O Si O Si Si O O Si O O O O Si Si O O O Si O Si O O O O O O O O Si O Si Si O O O O O Hf O O Hf Hf Hf O O Hf O O O O O Hf O O Hf Hf Hf Hf O O O O O Hf O Hf O O O Hf O O O O O O O Hf Hf Hf Hf Hf O Hf Hf O O O O O O Hf O O Hf O O O Hf O O Hf O O O O O Li In In Li Li O O O In O O Li In O", "tags": "1010111001001001011010101001001001000011101110100000010011100111011000101121211111112112222112121211112112212112222211111121211111112111122111111111111111111111", "positions_angstrom": [[3.658, 1.135, 10.106], [4.858, 1.587, 7.839], [3.474, 7.453, 10.233], [4.294, 5.002, 6.917], [1.988, 7.888, 16.465], [4.089, 4.069, 15.111], [0.411, 7.316, 13.774], [9.667, 4.363, 6.322], [8.791, 8.791, 8.465], [1.129, 9.095, 17.178], [9.619, 6.216, 7.985], [8.195, 3.984, 6.942], [0.264, 4.668, 10.82], [8.882, 0.385, 5.37], [7.023, 5.058, 6.586], [1.38, 7.516, 15.032], [2.601, 3.229, 6.106], [6.926, 1.027, 13.909], [5.186, 4.41, 10.96], [2.325, 1.642, 6.206], [1.09, 6.266, 12.751], [7.65, 1.052, 6.216], [2.165, 0.402, 12.18], [9.894, 7.629, 8.721], [4.88, 6.99, 10.957], [5.708, 5.776, 7.174], [1.197, 8.036, 6.445], [4.685, 4.391, 13.621], [0.794, 8.129, 8.043], [0.125, 5.529, 6.891], [2.32, 6.327, 10.373], [8.999, 10.402, 8.471], [2.305, 1.253, 7.809], [4.168, 2.288, 12.287], [0.942, 1.291, 5.464], [7.701, 0.554, 7.768], [5.988, 5.991, 8.762], [3.509, 1.893, 8.716], [7.274, 0.523, 11.359], [8.161, 4.081, 14.237], [1.533, 5.404, 11.448], [0.524, 9.231, 5.593], [6.482, 0.002, 12.705], [3.655, 0.849, 11.734], [0.239, 4.595, 15.502], [8.339, 3.732, 8.539], [1.019, 3.182, 15.315], [3.242, 3.494, 8.726], [4.696, 9.592, 7.282], [5.389, 7.23, 6.512], [7.774, 2.646, 6.163], [4.857, 0.524, 6.581], [4.173, 8.086, 7.19], [7.391, 5.917, 10.982], [3.883, 7.493, 8.684], [3.593, 0.827, 5.597], [5.867, 5.814, 10.402], [4.889, 10.391, 12.306], [4.172, 3.888, 12.16], [1.544, 5.079, 7.551], [6.196, 0.616, 5.683], [8.672, 2.742, 11.448], [2.595, 3.45, 15.009], [10.176, 7.758, 10.31], [0.556, 6.672, 5.825], [9.18, 0.804, 9.751], [0.454, 8.78, 13.079], [10.387, 0.167, 5.95], [2.803, 8.039, 6.329], [2.924, 4.26, 7.321], [8.789, 1.147, 11.3], [10.269, 0.291, 7.56], [4.257, 2.476, 20.191], [7.727, 0.764, 20.766], [5.321, 4.286, 21.756], [9.455, 2.195, 18.756], [1.046, 6.032, 22.733], [4.25, 6.053, 20.283], [4.146, 5.414, 15.965], [0.966, 6.112, 19.031], [8.964, 5.334, 15.571], [5.352, 9.131, 17.298], [0.756, 2.318, 16.67], [7.707, 7.946, 20.77], [8.731, 0.783, 22.51], [6.64, 2.359, 19.062], [8.905, 6.17, 17.458], [5.319, 0.785, 21.763], [7.517, 2.533, 22.857], [2.376, 7.784, 22.694], [6.209, 6.038, 21.138], [6.631, 9.585, 19.043], [2.402, 4.574, 18.993], [1.046, 9.529, 22.736], [3.335, 7.812, 20.926], [6.21, 2.534, 21.138], [1.016, 2.752, 18.709], [7.515, 6.027, 22.853], [7.238, 6.002, 19.358], [1.873, 6.433, 17.233], [4.408, 0.382, 17.782], [-0.401, 7.533, 19.392], [8.733, 4.284, 22.498], [2.263, 7.826, 19.212], [4.869, 2.468, 17.908], [2.372, 0.781, 22.684], [9.795, 2.525, 21.794], [9.563, -0.198, 15.0], [6.21, 9.535, 21.141], [7.749, 4.062, 20.751], [1.803, 6.01, 20.926], [7.515, 9.529, 22.864], [9.794, 6.031, 21.797], [9.793, 9.529, 21.806], [5.319, 7.785, 21.765], [0.006, 4.278, 23.57], [3.309, 4.272, 20.863], [3.257, 0.762, 20.861], [0.586, 0.319, 13.915], [8.289, 4.342, 18.696], [3.992, 5.893, 17.877], [0.375, 2.359, 14.066], [8.731, 7.784, 22.506], [8.139, 7.794, 18.645], [2.374, 4.285, 22.682], [5.09, 4.374, 18.347], [7.882, 3.918, 16.8], [1.779, 9.585, 20.921], [5.272, 7.324, 18.122], [2.646, 4.33, 11.923], [7.62, 9.841, 15.253], [1.566, 0.69, 18.978], [0.006, 0.784, 23.58], [8.045, 0.822, 18.635], [3.5, 8.416, 16.423], [2.249, 0.135, 14.987], [-0.206, 4.477, 19.042], [1.045, 2.53, 22.731], [0.005, 7.778, 23.578], [7.411, 0.945, 16.656], [0.691, 9.302, 19.143], [2.924, 2.509, 17.784], [4.216, 9.559, 20.357], [1.802, 2.593, 20.797], [5.579, 9.655, 15.416], [9.967, 0.412, 12.083], [3.856, 9.518, 14.714], [0.961, 9.262, 11.156], [2.421, 0.578, 16.948], [9.458, 3.259, 13.153], [7.372, 2.073, 9.089], [5.075, 2.929, 15.839], [2.898, 8.846, 10.728], [7.481, 8.548, 16.812], [8.83, 4.552, 10.39], [9.278, 9.742, 18.694], [7.184, 9.132, 13.244], [7.949, 7.468, 12.629], [7.128, 2.618, 15.282], [9.389, 6.859, 14.174]]}, "run_times": ["melt and quench of 2 cells with the learned potential PET-MAD, 64 runs (160 atoms): 4,083 to 8,524 s each on 4 vCPUs (AMD EPYC).", "r²SCAN relaxation, 127 runs (160 atoms): 105 to 904 s each on 16 vCPUs (AMD EPYC, Intel Xeon).", "HSE06 single point, 4 runs (160 atoms): 442 to 1,433 s each on 16 vCPUs (AMD EPYC, Intel Xeon)."]}